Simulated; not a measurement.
{"formula": "Ca3Al2O6", "space_group": "I4/mmm", "property": "dielectric response", "method": {"name": "r²SCAN perturbation theory, at 0 K", "program": "dft", "known_error": "In our tests against measurements, in r²SCAN, electronic permittivities of main-group and closed-shell compounds were typically 4% too high (65 crystals), and static ones under 20 were 4% off (85, mostly measured at room temperature)."}, "notes": ["The indices and the reflectance, at normal incidence, hold well below the gap and above the vibrations, and the polarisability is by Clausius and Mossotti's relation. A single permittivity is a mean over directions, and the single index and the reflectance follow from the mean electronic permittivity. The principal indices are listed lowest first, and the birefringence is their spread.", "Tensors have x along a and y in the plane of a and b, and a Born tensor is that of the atom at its site's listed position, with a row for each direction of the field. An element's sites are numbered in the structure's order.", "The listed frequencies are harmonic, at Γ and transverse, with each degenerate set given once. Stability away from Γ wasn't calculated.", "The remaining notes are on the crystal's structure and ground state.", "The gap in r²SCAN is typically 20 to 30% too narrow, by our tests."], "values": {"static_permittivity": 15.5, "electronic_permittivity": 3.38, "ionic_permittivity": 12.2, "refractive_index": 1.84, "principal_refractive_indices": [1.829, 1.829, 1.857], "birefringence": 0.028, "reflectance_below_the_gap": 0.087, "electronic_polarisability_Å3_per_formula_unit": 13.3, "static_permittivity_tensor": [[17.3, 0, 0], [0, 17.3, 0], [0, 0, 12.1]], "electronic_permittivity_tensor": [[3.34, 0, 0], [0, 3.34, 0], [0, 0, 3.45]], "born_charges_e": [{"site": "Ca1", "mean": 2.37, "tensor": [[2.15, 0, 0], [0, 2.15, 0], [0, 0, 2.81]]}, {"site": "Ca2", "mean": 2.41, "tensor": [[2.3, 0, 0], [0, 2.3, 0], [0, 0, 2.62]]}, {"site": "Al", "mean": 2.74, "tensor": [[3.05, 0, 0], [0, 3.05, 0], [0, 0, 2.14]]}, {"site": "O1", "mean": -2.14, "tensor": [[-1.96, 0, 0], [0, -1.96, 0], [0, 0, -2.49]]}, {"site": "O2", "mean": -2.1, "tensor": [[-2.49, 0, 0], [0, -1.97, 0], [0, 0, -1.84]]}], "infrared_active_frequencies_cm-1": [161, 224, 234, 303, 323, 437, 537, 685, 733], "permittivity_that_each_adds": [4.66, 2.43, 2.17, 0.2, 0.27, 1.67, 0.26, 0.32, 0.19], "other_optical_frequencies_cm-1": [130, 191, 196, 262, 282, 299, 309, 441, 569, 681, 779], "highest_polar_longitudinal_frequency_cm-1": 825}, "measured": ["Measured on Ca3Al2O6 (Pa-3): refractive index 1.71 (at 589 nm, 298 K).", "Measured on Ca3Al2O6 (cubic, Pa-3): refractive index 1.71 (clinker mineral).", "Measured on Ca3Al2O6 (Pa-3): static permittivity 14.5 (ceramic, microwave frequency, sintered at 1425 C)."], "structure": {"cell": {"a": 3.655, "c": 18.892}, "sites": [["Ca", "2a", 0, 0, 0], ["Ca", "4e", 0, 0, 0.1829], ["Al", "4e", 0, 0, 0.3975], ["O", "4e", 0, 0, 0.3031], ["O", "8g", 0, 0.5, 0.0832]], "relaxed_in": "r²SCAN", "starting_structure": "a calculated one from the Open Quantum Materials Database"}, "ground_state": {"method": "r²SCAN", "program": "dft", "energy_above_hull_meV_per_atom": 42, "magnetic_order": "none"}, "notes_on_the_results": {"notes": ["Of the 12.2 that the ions add to the mean permittivity, 4.66 comes from the vibration at 161 cm⁻¹ (kinetic energy 83% Ca and 16% O), 2.43 from that at 224 cm⁻¹ (59% O and 40% Ca) and 2.17 from that at 234 cm⁻¹ (57% Ca and 35% O). The polar vibrations' mean frequency, weighted by what each adds and taken over inverse squares, is 207 cm⁻¹.", "The lowest optical vibration's kinetic energy is 62% Ca, 19% O and 19% Al, and the highest one's 64% O and 35% Al.", "The structure's symmetry forbids piezoelectricity."]}, "run_times": {"this_property": ["r²SCAN DFPT Γ-point phonons, permittivity and Born charges with their ground state (11 atoms, 100 k-points, further k-points of its own for the field's response): 15 s on 16 vCPUs (AMD EPYC)."]}}